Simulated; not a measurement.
{"formula": "LiCuI2", "space_group": "I-42d", "property": "effective masses", "method": {"name": "r²SCAN+rVV10 without spin–orbit coupling or phonons, as the bare bands' conductivity masses, averaged over each edge's carriers at 300 K", "program": "The DFT code and BoltzTraP2 26.3.1", "known_error": "In our tests against HSE06 with spin–orbit coupling, r²SCAN's mean masses were 8% off for the electrons of 12 semiconductors and 13% off for the holes of nine, which were mostly too light."}, "notes": ["A carrier's mass is the harmonic mean over directions.", "The distance to the next band is the least at one k-point, among the states within 0.1 eV of the edge.", "Spin–orbit coupling on its heavy atoms can change the masses markedly.", "The remaining notes are on the crystal's structure and ground state.", "r²SCAN binds monovalent Cu in halides too weakly against divalent Cu and the metal, by 0.3 to 0.5 eV for each Cu atom in our tests against measurement. So it makes the real CuCl, CuBr and CuI unstable, and halides with less Cu too stable.", "r²SCAN+rVV10 puts Cu's and Ag's filled d levels too high, so such a compound's gap is typically 1 to 2 eV too narrow, and can close.", "With spin–orbit coupling a gap in r²SCAN+rVV10 is usually too narrow, so it needn't be nearer the real one than the gap without."], "structure": {"cell": {"a": 6.181, "c": 12.207}, "sites": [["Li", "4a", 0, 0, 0], ["Cu", "4b", 0, 0, 0.5], ["I", "8d", 0.2674, 0.25, 0.125]], "relaxed_in": "r²SCAN+rVV10", "starting_structure": "a calculated one from the Alexandria database"}, "values": {"electron_mass_mₑ": 0.29, "electron_density_of_states_mass_mₑ": 0.28, "effective_density_of_conduction_states_at_300_K_per_cm3": 3.7e+18, "conduction_bottom_at": "Γ", "distance_to_the_next_conduction_band_eV": 0.41, "hole_mass_mₑ": 1.6, "hole_masses_by_direction_mₑ": {"in the ab plane": 1.7, "along c": 1.4}, "hole_density_of_states_mass_mₑ": 2.3, "effective_density_of_valence_states_at_300_K_per_cm3": 9e+19, "valence_top_at": "Γ", "distance_to_the_next_valence_band_eV": 0.0}, "ground_state": {"method": "r²SCAN+rVV10", "program": "dft", "energy_above_hull_meV_per_atom": 30, "magnetic_order": "none"}, "run_times": {"this_property": ["r²SCAN+rVV10 single point with band energies, 2 runs (8 atoms, 36 k-points): 26 s (bands at 30 k-points) and 39 s (bands at 53 k-points) on 4 vCPUs (Intel Xeon).", "r²SCAN+rVV10 single point with band energies, 4 runs (8 atoms, 36 k-points): from 12 s (bands at 141 k-points) to 22 s (bands at 320 k-points) on 16 vCPUs (Intel Xeon), summing to 67 s.", "BoltzTraP2, band interpolation and Boltzmann transport (8 atoms, 6 bands, 417 irreducible k-points): 15 s on 4 vCPUs (AMD EPYC).", "Together these used 23 vCPU-minutes."]}}